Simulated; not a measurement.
{"series": "Al0.75Sc0.25N with 8 Y on cation sites, in a cell of 48 formula units, as a film", "what_changes": "the strain", "about": "These values are gathered from the members' own records, and the series may have further members that aren't given here. A pair of members is compared in the methods that have both. The methods disagree on it if two put it in opposite orders, each by more than any stated margin, and it's otherwise too close to tell if one is within that margin. Signs are counted likewise. A percentage is null where the mean size is within the margin. Agreement between methods doesn't show that they're right.", "quantities": [{"quantity": "the wurtzite phase's gap, in eV", "methods_and_checks": ["DFT, from structures that the learned potential PET-MAD proposed. Each semilocal functional has its own relaxations, and any other method is a single point on those of r²SCAN+rVV10. A film is a bulk cell, strained from its own composition's stress-free wurtzite phase. The gap counts a defect's level. The nearest checks against measurements follow. The HSE06 gap, against AlScN, AlBN, AlYN and ZnMgO films: 12% off on 13 values (mark 10%); the changes are 39% off; 7 of 8 go the right way. This missed our marks."], "members": [{"member": "-3%", "r²SCAN+rVV10": 3.42, "r²SCAN": 3.45, "PBEsol": 3.01, "LDA": 2.98, "HSE06": 4.28}, {"member": "-2%", "r²SCAN+rVV10": 3.43, "r²SCAN": 3.46, "PBEsol": 2.98, "LDA": 2.97, "HSE06": 4.26}, {"member": "-1%", "r²SCAN+rVV10": 3.4, "r²SCAN": 3.43, "PBEsol": 2.94, "LDA": 2.92, "HSE06": 4.22}, {"member": "0%", "r²SCAN+rVV10": 3.34, "r²SCAN": 3.38, "PBEsol": 2.88, "LDA": 2.84, "HSE06": 4.17}, {"member": "1%", "r²SCAN+rVV10": 3.25, "r²SCAN": 3.29, "PBEsol": 2.77, "LDA": 2.71, "HSE06": 4.09}, {"member": "2%", "r²SCAN+rVV10": 3.07, "r²SCAN": 3.14, "PBEsol": 2.53, "LDA": 2.44, "HSE06": 3.88}, {"member": "3%", "r²SCAN+rVV10": 2.84, "r²SCAN": 2.92, "PBEsol": 2.26, "LDA": 2.16, "HSE06": 3.64}], "agreement": {"margin": 0.03, "all methods": {"on_each_member's_sign": {"agree": 7, "disagree": 0}, "on_each_pair's_order": {"agree": 18, "disagree": 0, "too_close_to_tell": 3}}, "r²SCAN against r²SCAN+rVV10": {"on_each_member's_sign": {"agree": 7, "disagree": 0}, "on_each_pair's_order": {"agree": 18, "disagree": 0, "too_close_to_tell": 3}, "mean_difference": 0.0457, "mean_absolute_difference_as_percent_of_the_mean_size": 1.4, "mean_absolute_difference_in_changes_between_members_as_percent_of_their_mean_size": 9.2}, "PBEsol against r²SCAN+rVV10": {"on_each_member's_sign": {"agree": 7, "disagree": 0}, "on_each_pair's_order": {"agree": 18, "disagree": 0, "too_close_to_tell": 3}, "mean_difference": -0.483, "mean_absolute_difference_as_percent_of_the_mean_size": 14.9, "mean_absolute_difference_in_changes_between_members_as_percent_of_their_mean_size": 27.1}, "LDA against r²SCAN+rVV10": {"on_each_member's_sign": {"agree": 7, "disagree": 0}, "on_each_pair's_order": {"agree": 18, "disagree": 0, "too_close_to_tell": 3}, "mean_difference": -0.533, "mean_absolute_difference_as_percent_of_the_mean_size": 16.4, "mean_absolute_difference_in_changes_between_members_as_percent_of_their_mean_size": 42.7}, "HSE06 against r²SCAN+rVV10": {"on_each_member's_sign": {"agree": 7, "disagree": 0}, "on_each_pair's_order": {"agree": 18, "disagree": 0, "too_close_to_tell": 3}, "mean_difference": 0.827, "mean_absolute_difference_as_percent_of_the_mean_size": 25.5, "mean_absolute_difference_in_changes_between_members_as_percent_of_their_mean_size": 9.5}}}, {"quantity": "the barrier to uniform reversal by the layered hexagonal structure, in meV per formula unit", "methods_and_checks": ["DFT, from structures that the learned potential PET-MAD proposed. Each semilocal functional has its own relaxations, and any other method is a single point on those of r²SCAN+rVV10. A film is a bulk cell, strained from its own composition's stress-free wurtzite phase. A barrier is its top over the starting state, so it leaves out the larger climb from any lower structure on the way. Barriers have no measured values. The nearest checks against measurements follow, for r²SCAN+rVV10. The steepest slope of a uniform reversal's energy against its polarisation, in stress-free cells, against alloy films' coercive fields: 4.0 times as large on 9 values (mark 50%). This missed our marks. In clamped AlScN it's 6 times. Films switch by nuclei and moving walls. That slope's relative changes, against those of coercive fields: the changes are 39% off; 12 of 14 go the right way. This met our marks."], "members": [{"member": "-3%", "r²SCAN+rVV10": 422.1, "r²SCAN": 433.4, "PBEsol": 365.3, "LDA": 360.7, "HSE06": 420.8}, {"member": "-2%", "r²SCAN+rVV10": 356.4, "r²SCAN": 367.5, "PBEsol": 303.8, "LDA": 298.8, "HSE06": 355.3}, {"member": "-1%", "r²SCAN+rVV10": 295.3, "r²SCAN": 304.4, "PBEsol": 246.5, "LDA": 241.7, "HSE06": 291.2}, {"member": "0%", "r²SCAN+rVV10": 236.9, "r²SCAN": 246.4, "PBEsol": 191.7, "LDA": 187.8, "HSE06": 232.6}, {"member": "1%", "r²SCAN+rVV10": 184.8, "r²SCAN": 194.6, "PBEsol": 142.3, "LDA": 137.7, "HSE06": 181.1}, {"member": "2%", "r²SCAN+rVV10": 139.3, "r²SCAN": 149.1, "PBEsol": 100.1, "LDA": 95.1, "HSE06": 136.2}, {"member": "3%", "r²SCAN+rVV10": 99.8, "r²SCAN": 109.3, "PBEsol": 64.9, "LDA": 60.1, "HSE06": 97.3}], "agreement": {"margin": 2.0, "all methods": {"on_each_member's_sign": {"agree": 7, "disagree": 0}, "on_each_pair's_order": {"agree": 21, "disagree": 0}}, "r²SCAN against r²SCAN+rVV10": {"on_each_member's_sign": {"agree": 7, "disagree": 0}, "on_each_pair's_order": {"agree": 21, "disagree": 0}, "mean_difference": 10.0, "mean_absolute_difference_as_percent_of_the_mean_size": 4.0, "mean_absolute_difference_in_changes_between_members_as_percent_of_their_mean_size": 0.7}, "PBEsol against r²SCAN+rVV10": {"on_each_member's_sign": {"agree": 7, "disagree": 0}, "on_each_pair's_order": {"agree": 21, "disagree": 0}, "mean_difference": -45.7, "mean_absolute_difference_as_percent_of_the_mean_size": 18.4, "mean_absolute_difference_in_changes_between_members_as_percent_of_their_mean_size": 6.5}, "LDA against r²SCAN+rVV10": {"on_each_member's_sign": {"agree": 7, "disagree": 0}, "on_each_pair's_order": {"agree": 21, "disagree": 0}, "mean_difference": -50.4, "mean_absolute_difference_as_percent_of_the_mean_size": 20.3, "mean_absolute_difference_in_changes_between_members_as_percent_of_their_mean_size": 6.5}, "HSE06 against r²SCAN+rVV10": {"on_each_member's_sign": {"agree": 7, "disagree": 0}, "on_each_pair's_order": {"agree": 21, "disagree": 0}, "mean_difference": -2.87, "mean_absolute_difference_as_percent_of_the_mean_size": 1.2, "mean_absolute_difference_in_changes_between_members_as_percent_of_their_mean_size": 1.1}}}, {"quantity": "the barrier on the lowest free path found, in meV per formula unit", "methods_and_checks": ["DFT, from structures that the learned potential PET-MAD proposed. Each semilocal functional has its own relaxations, and any other method is a single point on those of r²SCAN+rVV10. A film is a bulk cell, strained from its own composition's stress-free wurtzite phase. A barrier is its top over the starting state, so it leaves out the larger climb from any lower structure on the way. On a free path the rows of atoms needn't reverse in step, so its barrier depends on the cell's size. The main method is r²SCAN+rVV10. The other methods have only the saddle that is highest in the main one. Barriers have no measured values. The nearest checks against measurements follow, for r²SCAN+rVV10. The steepest slope of a uniform reversal's energy against its polarisation, in stress-free cells, against alloy films' coercive fields: 4.0 times as large on 9 values (mark 50%). This missed our marks. In clamped AlScN it's 6 times. Films switch by nuclei and moving walls. That slope's relative changes, against those of coercive fields: the changes are 39% off; 12 of 14 go the right way. This met our marks."], "members": [{"member": "-3%", "r²SCAN+rVV10": 53.2, "r²SCAN": 48.4, "PBEsol": 51.2, "LDA": 54.7, "HSE06": 45.5}, {"member": "-2%", "r²SCAN+rVV10": 50.2, "r²SCAN": 47.8, "PBEsol": 46.9, "LDA": 49.0, "HSE06": 46.1}, {"member": "-1%", "r²SCAN+rVV10": 53.1, "r²SCAN": 47.4, "PBEsol": 52.9, "LDA": 57.2, "HSE06": 46.6}, {"member": "0%", "r²SCAN+rVV10": 49.7, "r²SCAN": 47.2, "PBEsol": 47.3, "LDA": 49.5, "HSE06": 45.9}, {"member": "1%", "r²SCAN+rVV10": 43.0, "r²SCAN": 41.8, "PBEsol": 38.9, "LDA": 39.6, "HSE06": 40.3}, {"member": "2%", "r²SCAN+rVV10": 37.6, "r²SCAN": 36.7, "PBEsol": 33.1, "LDA": 33.6, "HSE06": 35.1}, {"member": "3%", "r²SCAN+rVV10": 32.4, "r²SCAN": 32.0, "PBEsol": 27.3, "LDA": 27.3, "HSE06": 30.4}], "agreement": {"margin": 2.0, "all methods": {"on_each_member's_sign": {"agree": 7, "disagree": 0}, "on_each_pair's_order": {"agree": 15, "disagree": 0, "too_close_to_tell": 6}}, "r²SCAN against r²SCAN+rVV10": {"on_each_member's_sign": {"agree": 7, "disagree": 0}, "on_each_pair's_order": {"agree": 15, "disagree": 0, "too_close_to_tell": 6}, "mean_difference": -2.56, "mean_absolute_difference_as_percent_of_the_mean_size": 5.6, "mean_absolute_difference_in_changes_between_members_as_percent_of_their_mean_size": 24.9}, "PBEsol against r²SCAN+rVV10": {"on_each_member's_sign": {"agree": 7, "disagree": 0}, "on_each_pair's_order": {"agree": 19, "disagree": 0, "too_close_to_tell": 2}, "mean_difference": -3.09, "mean_absolute_difference_as_percent_of_the_mean_size": 6.8, "mean_absolute_difference_in_changes_between_members_as_percent_of_their_mean_size": 21.3}, "LDA against r²SCAN+rVV10": {"on_each_member's_sign": {"agree": 7, "disagree": 0}, "on_each_pair's_order": {"agree": 19, "disagree": 0, "too_close_to_tell": 2}, "mean_difference": -1.19, "mean_absolute_difference_as_percent_of_the_mean_size": 6.1, "mean_absolute_difference_in_changes_between_members_as_percent_of_their_mean_size": 41.6}, "HSE06 against r²SCAN+rVV10": {"on_each_member's_sign": {"agree": 7, "disagree": 0}, "on_each_pair's_order": {"agree": 15, "disagree": 0, "too_close_to_tell": 6}, "mean_difference": -4.19, "mean_absolute_difference_as_percent_of_the_mean_size": 9.2, "mean_absolute_difference_in_changes_between_members_as_percent_of_their_mean_size": 26.3}}}, {"quantity": "the polarisation that reverses by the layered hexagonal structure, in μC/cm²", "methods_and_checks": ["DFT, from structures that the learned potential PET-MAD proposed. Each semilocal functional has its own relaxations, and any other method is a single point on those of r²SCAN+rVV10. A film is a bulk cell, strained from its own composition's stress-free wurtzite phase. The nearest checks against measurements follow, for r²SCAN+rVV10. The polarisation, against the remanent one of AlScN, AlBN, AlYN, AlGdN, GaScN and ZnMgO films: 7% off on 15 values (mark 10%); the changes are 37% off; 6 of 6 go the right way. This met our marks."], "members": [{"member": "-3%", "r²SCAN+rVV10": 119.0, "r²SCAN": 119.2, "PBEsol": 117.7, "LDA": 118.8}, {"member": "-2%", "r²SCAN+rVV10": 112.9, "r²SCAN": 113.3, "PBEsol": 111.4, "LDA": 112.2}, {"member": "-1%", "r²SCAN+rVV10": 106.6, "r²SCAN": 107.2, "PBEsol": 104.7, "LDA": 105.1}, {"member": "0%", "r²SCAN+rVV10": 100.0, "r²SCAN": 100.8, "PBEsol": 97.6, "LDA": 97.6}, {"member": "1%", "r²SCAN+rVV10": 93.1, "r²SCAN": 94.2, "PBEsol": 89.9, "LDA": 89.5}, {"member": "2%", "r²SCAN+rVV10": 85.9, "r²SCAN": 87.3, "PBEsol": 81.7, "LDA": 80.8}, {"member": "3%", "r²SCAN+rVV10": 78.3, "r²SCAN": 80.1, "PBEsol": 72.5, "LDA": 71.1}], "agreement": {"margin": 0.3, "all methods": {"on_each_member's_sign": {"agree": 7, "disagree": 0}, "on_each_pair's_order": {"agree": 21, "disagree": 0}}, "r²SCAN against r²SCAN+rVV10": {"on_each_member's_sign": {"agree": 7, "disagree": 0}, "on_each_pair's_order": {"agree": 21, "disagree": 0}, "mean_difference": 0.9, "mean_absolute_difference_as_percent_of_the_mean_size": 0.9, "mean_absolute_difference_in_changes_between_members_as_percent_of_their_mean_size": 3.9}, "PBEsol against r²SCAN+rVV10": {"on_each_member's_sign": {"agree": 7, "disagree": 0}, "on_each_pair's_order": {"agree": 21, "disagree": 0}, "mean_difference": -2.9, "mean_absolute_difference_as_percent_of_the_mean_size": 2.9, "mean_absolute_difference_in_changes_between_members_as_percent_of_their_mean_size": 10.7}, "LDA against r²SCAN+rVV10": {"on_each_member's_sign": {"agree": 7, "disagree": 0}, "on_each_pair's_order": {"agree": 21, "disagree": 0}, "mean_difference": -2.96, "mean_absolute_difference_as_percent_of_the_mean_size": 3.0, "mean_absolute_difference_in_changes_between_members_as_percent_of_their_mean_size": 16.8}}}]}